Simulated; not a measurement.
{"formula": "ZnO", "crystal": "ZnO", "space_group": "P6_3mc", "property": "how much a point defect lowers the lattice thermal conductivity", "of": {"defect": "Mo on Zn's site", "site": "2b (0.3333, 0.6667, -0.0003)", "charge": 2, "unpaired_electrons": 2, "guest's_distance_from_that_site_in_r²SCAN_Å": 0.32, "masses_amu": {"Mo": 96.0, "Zn": 65.4}, "1e20_per_cm3_as_percent_of_the_atoms": 0.12}, "series": ["Defects on Zn's site in ZnO, at a charge of +2, as scatterers of heat", "Mo on Zn's site in ZnO, at each charge, as a scatterer of heat", "Mo on Zn's site in different crystals, at a charge of +2, as a scatterer of heat"], "method": {"programs": "VASP 6.6.1 for the forces, phono3py 4.13 for three-phonon scattering and the Boltzmann equation, FourPhonon 1.3 for four-phonon scattering, and our own scripts for the sum over the three lowest branches, isotope scattering (by Tamura's formula), relaxations, force constants and T-matrix", "steps": ["The defect's spin and starting structure were taken from a separate search of ours in VASP, among several structures.", "It was relaxed in r²SCAN in supercells of 72 and 192 sites, and from r²SCAN's structure in HSE06 and in PBEsol in 72, each at that method's own lattice constants, in a uniform background charge, with its spin held. Since one k-point can distort a defect in the small supercell, r²SCAN relaxed it there with 3 symmetric ones, and the force that one alone then leaves was taken out of the other two methods' relaxations. Its distances and stretching constants are given for the large supercell in r²SCAN, and for the small one in the other two. ", "In each of those, force constants were calculated for the guest and its first neighbours, and for any far-moved or spin-bearing atoms and their neighbours, by moves of ±0.02 Å, with symmetry used for equivalent atoms. HSE06 and PBEsol take the change from the small supercell to the large one from r²SCAN. Further out, to about 9 Å, the change in the force constants comes from the defect's strain and the pure crystal's third-order constants.", "Each phonon's rate of scattering is the T-matrix's, which holds to all orders for one defect in an endless crystal (after Mingo and others, 2010). It's averaged over the defect's orientations, multiplied by the concentration, and added to the phonon's other rates. A rate that is given for a frequency is a weighted mean over the phonons within about 12% of it, each scaled to it as the fourth power (or within about 20% and as the square, for the pure crystal's). So near a sharp resonance it can be far from the rate at that very frequency. Mass and bonds interfere, so their separate parts don't add up to the whole. A resonance here is a frequency at which one scattering channel's phase shift rises through an odd multiple of π/2, where that channel scatters as strongly as it can. It may be sharp or very broad, and is counted only if the shift goes on by at least 0.1π before it falls back. The shifts are found with the crystal's spectrum smoothed over about 0.2% of its highest frequency, so a resonance that needs a sharper feature of that spectrum, such as a flat band's edge, isn't counted. In 200 tests on coarser grids of frequencies and wavevectors, 96% gave the same result within 3%. In the others the lowest resonance moved by up to 60%, or was found on only one grid.", "The pure crystal was relaxed in each method, at 0 K and with no thermal expansion. HSE06's was relaxed in r²SCAN with the hybrid's change in the forces and stress added, as found in a supercell of 72 atoms.", "Its harmonic force constants come from moving each atom by ±0.02 Å, in r²SCAN in a supercell of 192 atoms. HSE06's and PBEsol's are those, plus the method's own difference from r²SCAN in 72 atoms. Each supercell has one k-point, away from Γ, and a cutoff of 420 eV. The dipoles' long-range part has VASP's Born charges in PBEsol, and the electronic permittivity in r²SCAN from our DFT code. It's multiplied by 1.09 in HSE06 and 0.88 in PBEsol, as fitted to their distant force constants.", "Its third- and fourth-order constants were fitted to the forces in small, randomly shaken supercells, in r²SCAN and in PBEsol. HSE06 has no fit of its own. It takes r²SCAN's, with the third order multiplied by 0.94, the ratio of the two methods' cubic forces in one shaken supercell.", "The conductivity is the lattice's alone, with three-phonon, four-phonon and natural isotope scattering, and is a mean over directions unless one is named. Relaxation times were summed over a mesh of 10,625 wavevectors, except in the three lowest branches, which our own script summed over 6,000 distinct ones that crowd towards Γ. There the three- and four-phonon rates are interpolated, with the three-phonon ones near Γ calculated on meshes two and four times as fine. For longer waves than were calculated, both are taken to fall as the square of the frequency. What the full solution of the Boltzmann equation adds to the relaxation times' result was taken from a mesh of 2,025 wavevectors, and the tunnelling between branches was added."], "known_error": "This method missed our pass mark against measurements at 300 K. For 11 impurities that give few free carriers, r²SCAN's added thermal resistivity is typically off by a factor of 1.6, either way, where the mark was 1.5. The worst three are off by 2.5 to 3, and the conductivity itself typically by 22%. Of 21 pairs of their samples that differ clearly, 15 are in the right order. A twelfth impurity gave no result. No oxide is in that check. It's much worse for dopants that give free carriers. For five in Si, 3C-SiC and GaN, the measured added resistivity is typically four times r²SCAN's, and can be far more, probably because the carriers' own scattering is left out. So these values aren't those of a crystal with that many free carriers. The change in the force constants is cut off beyond the nearest atoms, in every method alike. Against r²SCAN's own forces for a frozen sound wave, on ten dopants, that put the bonds' part of the scattering off by about 10% in the middle of the acoustic band, and by a typical factor of 1.5 (2.7 at worst) at the lowest frequencies tested, either way. Against published calculations of 12 defects, r²SCAN's added resistivity is within 40% for nine. For three shallow dopants it's about two to four times smaller than theirs, which we haven't explained."}, "results": {"r²SCAN": {"mean_conductivity_at_300_K_without_free_carriers_W_per_m_K": {"pure": 45.6, "1e17 per cm³": 45.4, "1e18 per cm³": 44.5, "1e19 per cm³": 39.9, "1e20 per cm³": 25.8, "1e21 per cm³": 9.06}, "defects_per_cm3_that_lower_it_by": {"a tenth": 7e+18, "half": 1.4e+20}, "with_1e20_defects_per_cm3": {"fall_at_300_K_percent": 44, "added_thermal_resistivity_at_300_K_m_K_per_kW": 17, "conductivity_at_300_K_with_part_of_the_scattering_W_per_m_K": {"the change of mass alone": 42.4, "the change of the bonds alone": 26.0}, "other_conductivities_W_per_m_K": {"across c, at 300 K": {"pure": 44.1, "with_defects": 26.2}, "along c, at 300 K": {"pure": 48.6, "with_defects": 24.8}, "at 200 K": {"pure": 77.9, "with_defects": 35.2}, "at 400 K": {"pure": 31.5, "with_defects": 20.2}, "at 600 K": {"pure": 18.9, "with_defects": 13.8}, "with boundaries that limit free paths to 20 nm, at 300 K": {"pure": 11.0, "with_defects": 8.82}, "with boundaries that limit free paths to 100 nm, at 300 K": {"pure": 22.2, "with_defects": 15.2}, "with boundaries that limit free paths to 1000 nm, at 300 K": {"pure": 36.3, "with_defects": 21.6}}, "below_which_half_of_the_heat_is_carried_by_relaxation_times_at_300_K": {"frequency_THz": {"pure": 2.4}, "free_path_nm": {"pure": 98}}, "mean_scattering_rates_of_phonons_at_300_K_per_ns": {"1.5 THz": {"by_their_mass_alone": 0.26, "in_the_pure_crystal": 14}, "2 THz": {"by_the_defects": 23, "by_their_mass_alone": 1.2, "by_their_bonds_alone": 22, "in_the_pure_crystal": 22}, "3 THz": {"by_the_defects": 62, "by_their_mass_alone": 11, "by_their_bonds_alone": 62, "in_the_pure_crystal": 72}, "4 THz": {"by_the_defects": 62, "by_their_mass_alone": 9.2, "by_their_bonds_alone": 66, "in_the_pure_crystal": 120}}}, "lowest_resonance": {"frequency_THz": 1.3}, "the_guest's_neighbours": [{"to": "3 O", "distance_Å": 1.93, "stretching_constant_eV_per_Å2": 16.3}, {"to": "1 O", "distance_Å": 2.09, "stretching_constant_eV_per_Å2": 5.6}, {"to": "1 O", "distance_Å": 2.23, "stretching_constant_eV_per_Å2": 2.0}], "Zn's_neighbours_in_the_pure_crystal": [{"to": "3 O", "distance_Å": 1.97, "stretching_constant_eV_per_Å2": 6.0}, {"to": "1 O", "distance_Å": 1.98, "stretching_constant_eV_per_Å2": 5.6}], "principal_stiffnesses_against_moving_that_atom_alone_eV_per_Å2": {"Mo": [18.4, 35.6, 35.6], "Zn in the pure crystal": [10.8, 11.5, 11.5]}}, "HSE06": {"no_result": "In r²SCAN the defect relaxed to different structures in the two supercells, with an atom 0.52 Å apart, so the small supercell's force constants in HSE06 can't be corrected for its size."}, "PBEsol": {"no_result": "In r²SCAN the defect relaxed to different structures in the two supercells, with an atom 0.52 Å apart, so the small supercell's force constants in PBEsol can't be corrected for its size."}}, "structure": {"host": {"cell_in_Å": {"r²SCAN": {"a": 3.241, "c": 5.22}, "HSE06": {"a": 3.255, "c": 5.244}, "PBEsol": {"a": 3.236, "c": 5.225}}, "sites_in_r²SCAN": [["Zn", "2b", 0.3333, 0.6667, -0.0003], ["O", "2b", 0.3333, 0.6667, 0.3793]], "starting_structure": "a measured one from the Crystallography Open Database"}, "the_guest's_place_in_r²SCAN_as_fractions_of_the_cell": [0.333, 0.667, 0.937], "nearby_atoms_in_r²SCAN_in_Å_from_the_guest_with_x_along_a_and_y_in_the_plane_of_a_and_b": [["Mo", 0.0, 0.0, 0.0], ["O", 1.66, -0.95, -0.23], ["O", 0.0, 1.91, -0.23], ["O", -1.66, -0.96, -0.23], ["O", 0.0, 0.0, 2.09], ["O", 0.0, 0.0, -2.23], ["Zn", 1.7, -0.98, -2.36], ["Zn", 0.0, 1.97, -2.36], ["Zn", -1.7, -0.98, -2.36], ["Zn", -3.34, 0.03, 0.38], ["Zn", -1.64, -2.91, 0.38], ["Zn", -1.7, 2.88, 0.39], ["Zn", 1.65, -2.91, 0.38], ["Zn", 3.34, 0.03, 0.39], ["Zn", 1.7, 2.88, 0.39], ["Zn", 1.61, -0.93, 2.93], ["Zn", 0.0, 1.86, 2.93], ["Zn", -1.61, -0.93, 2.93]]}, "notes": {"on all the methods": ["These values are for this defect alone, spread at random, with no clusters or precipitates. The higher concentrations may be far more than the crystal can dissolve.", "A charged defect comes with free carriers or with other defects that balance its charge, and their own scattering is left out, as is any heat that carriers conduct. For a shallow dopant, the free carriers can scatter more than the dopant does.", "The charge's pull on the ions is included only within the supercell. In 16 tests in r²SCAN, carrying it on to 11 Å by Coulomb's law typically raised the added resistivity by about 10% (from −4 to +21%), so it's probably a little low here, unless other charges screen that pull. The rates at the lowest frequencies typically rose by half, and at most nearly threefold, while some others fell. In 56 more tests it moved the lowest resonance by over 10% in about a tenth, and at most by a factor of two.", "Scattering by the defect's spin, or by its hopping between equivalent distortions, is left out.", "Spin–orbit coupling is left out.", "In r²SCAN, the added resistivity at 1e20 per cm³ changes by 2.9% without the finest mesh of wavevectors, by relaxation times.", "The pure crystal's own force constants and scattering rates were calculated once beforehand, in 715 core-hours, which the runs below leave out.", "VASP prints its BRMIX warning once in a charged cell's first, rough run, since that starts from neutral atoms' density. That one is harmless."], "on r²SCAN": ["An atom beside the defect is held so loosely that it would move by 0.19 Å (root mean square) along its softest direction at 300 K, against 0.09 Å in the pure crystal. Harmonic force constants describe that poorly, so these values are rough.", "So only the large supercell's force constants are used."]}, "run_times": ["r²SCAN relaxation in VASP, 12 runs (72 to 192 atoms): 1,810 to 21,206 s each on 32 vCPUs (AMD EPYC, Intel Xeon).", "r²SCAN relaxation in VASP (72 atoms): 426 s on 16 vCPUs (Intel Xeon).", "r²SCAN force constants in VASP, 7 runs (72 atoms): 1,205 to 1,714 s each on 16 vCPUs (AMD EPYC, Intel Xeon).", "the change in the force constants, and the supercell's stability, 8 runs: 1 to 2 s each on 4 vCPUs (AMD EPYC, Intel Xeon).", "r²SCAN force constants in VASP, 6 runs (192 atoms): 7,940 to 10,219 s each on 32 vCPUs (AMD EPYC).", "the T-matrix, and the Boltzmann equation in phono3py: 283 s on 16 vCPUs (AMD EPYC).", "the scattering's phase shifts, for any resonances: 61 s on 16 vCPUs (Intel Xeon).", "HSE06 relaxation in VASP, 2 runs (72 atoms): 955 to 2,334 s each on 32 vCPUs (AMD EPYC).", "HSE06 single point, with the orbitals' phases, in VASP (72 atoms): 1,107 s on 32 vCPUs (AMD EPYC).", "HSE06 force constants in VASP, 3 runs (72 atoms): 3,320 to 4,584 s each on 32 vCPUs (AMD EPYC).", "PBEsol relaxation in VASP (72 atoms): 589 s on 16 vCPUs (AMD EPYC).", "PBEsol force constants in VASP (72 atoms): 2,212 s on 16 vCPUs (Intel Xeon)."]}